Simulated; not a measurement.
{"formula": "Ti2Co5SiB2", "space_group": "P4/mbm", "property": "orbital make-up of the electronic states", "method": {"name": "r²SCAN, with Löwdin's projections of the states", "program": "our DFT code", "known_error": "In our tests on 61 crystals, our DFT code and VASP agreed within 0.05 eV on a centre and 1 point on a share nine times in ten, but another choice of orbitals often changes a share by 10 to 60% of itself, and typically moves a centre by 0.1 eV, or by 0.3 for an early metal's d and 0.7 for a metal's p."}, "notes": ["Our DFT code projects the states on free atoms' orbitals, made orthogonal by Löwdin's method, and our own script averages over energy, so counts and shares are approximate.", "A shell's centre is the mean energy of the middle 80% of its filled states, over all its element's atoms, and its marks are the means around their 10% and 90% points. Its count includes its share of the bonds, so a formally empty shell has one too.", "Energies are from the Fermi level, and states are counted down to −12 eV, or −17 for Ti 3d, Si 3p and B 2p. A shell may have gaps between its marks, so its centre is a mean and needn't be a level. Weight in a distant band can pull a mark far out, and the centre too.", "Densities of states are of both spins, and are converged to about 5%, except beside narrow peaks and in dips. Those at the Fermi level are averaged over about 0.1 eV, so beside a steep edge they take in its tail.", "The rest of the states lies in shells that aren't named, such as most elements' outer s, or in no orbital, as between the atoms. Most metals' empty p shells aren't projected on, so their neighbours' counts and shares take in part of that weight.", "The remaining notes are on the crystal's structure and ground state.", "r²SCAN puts the magnetic metals Cr, Fe and Co too low in energy beside many of their compounds, so one that has been made can seem unstable, most of all where that element is among its competing phases.", "r²SCAN can give a metal moments that are too large, or that the real one lacks, and can choose the wrong order."], "values": {"filled_shells": {"Ti 3d": {"electrons_per_atom": 2.9, "centre_eV": -2.61, "lower_mark_eV": -5.8, "upper_mark_eV": -0.5}, "Co 3d": {"electrons_per_atom": 7.9, "centre_eV": -2.59, "lower_mark_eV": -4.8, "upper_mark_eV": -1.1}, "Si 3p": {"electrons_per_atom": 3.0, "centre_eV": -4.81, "lower_mark_eV": -8.0, "upper_mark_eV": -2.1}, "B 2p": {"electrons_per_atom": 2.8, "centre_eV": -4.67, "lower_mark_eV": -7.2, "upper_mark_eV": -1.9}}, "states_at_the_fermi_level_per_eV_per_atom": 0.41, "mean_states_per_eV_per_atom_in_ranges_from_the_fermi_level": {"−1.5 to 0 eV": 0.67, "−0.3 to 0 eV": 0.44, "0 to 0.3 eV": 0.47, "0 to 1.5 eV": 0.75}, "shares_at_the_fermi_level_percent": {"Co 3d": 43, "Ti 3d": 36, "B 2p": 8, "Si 3p": 2, "the rest": 10}, "states_at_the_fermi_level_per_eV_per_atom_of_its_element": {"Ti 3d": 0.75, "Co 3d": 0.36, "Si 3p": 0.092, "B 2p": 0.17}}, "structure": {"cell": {"a": 8.508, "c": 2.821}, "sites": [["Ti", "4g", 0.1763, 0.6763, 0], ["Co", "2c", 0, 0.5, 0.5], ["Co", "8j", 0.0672, 0.2141, 0.5], ["Si", "2a", 0, 0, 0], ["B", "4g", 0.3779, 0.8779, 0]], "relaxed_in": "r²SCAN", "starting_structure": "a calculated one from the Alexandria database"}, "ground_state": {"method": "r²SCAN", "program": "our DFT code", "energy_above_hull_meV_per_atom": 55, "magnetic_order": "ferromagnetic"}, "notes_on_the_results": {"notes": ["Within 1.5 eV of the Fermi level the density of states, per eV and atom and averaged over about 0.1 eV, is highest (1.63) at the lower end of that range. Within 1.5 eV of the Fermi level it is lowest (0.36) at −0.45 eV."]}, "run_times": {"this_property": ["Our DFT code, r²SCAN single point with density of states (20 atoms, 208 k-points, 1,472-point k-mesh for the density of states, spin-polarised): 86 s on 16 vCPUs (AMD EPYC)."]}}